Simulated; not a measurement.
{"formula": "Sr2PdPtO6", "space_group": "R-3", "property": "lattice thermal conductivity", "of": {"temperature_K": 600}, "method": {"name": "the phonons' Boltzmann equation with three-phonon, four-phonon and isotope scattering, and wave-like tunnelling between branches, on forces from r²SCAN", "program": "The DFT code, phono3py 4.13 and FourPhonon 1.3, with our own scripts for the force constants", "known_error": "In our tests near 300 K, some in PBEsol, crystals that were too anharmonic for this method or had imaginary modes came out at 0.3 to 4 times the measured value."}, "notes": ["Pd and Pt are ordered here on sites with like surroundings, over which a real sample may mix them at random. The conductivity is the ordered model's. Scattering by disorder is left out, so the disordered alloy's may be several times lower, above all where it mixes unlike masses.", "Wavevectors q are in the reciprocal axes of the conventional cell.", "The values leave out spin–orbit coupling."], "caution": "Some of these results are doubtful; see the notes after them.", "values": {"conductivity_W_per_m_K": null}, "structure": {"cell": {"a": 5.715, "c": 13.176}, "sites": [["Sr", "6c", 0, 0, 0.2501], ["Pd", "3a", 0, 0, 0], ["Pt", "3b", 0, 0, 0.5], ["O", "18f", 0.0026, 0.4229, 0.2498]], "relaxed_in": "r²SCAN", "starting_structure": "a calculated one from the Alexandria database"}, "ground_state": {"method": "r²SCAN", "program": "dft", "energy_above_hull_meV_per_atom": 55, "magnetic_order": "none"}, "notes_on_the_results": {"notes": ["The conductivity isn't settled, since at 600 K the calculated widths of its phonons are on average 64.6% of their frequencies, counting none as over 100%, and we trust this perturbation theory only up to 8%. Without four-phonon scattering, whose calculated rates are unsure once they are so high, the mean width would be 39.3%. The fitted force constants give no imaginary phonon.", "The solution itself came to 0.33 W/(m K), as a mean over directions. That and the figures below may be far off, and count as no values. In our tests, crystals that were too anharmonic mostly came out at 0.4 to 0.9 times their measured conductivities, but CuI at 4 times. The force constants were fitted to the forces in 142 randomly displaced supercells, with Born charges found by perturbation theory with r²SCAN.", "By direction, the solution came to 0.35 W/(m K) in the plane of a and b, and 0.28 along c.", "The heat capacity is 3.15 MJ/(m³ K). In displacements as large as classical thermal motion's, the cubic forces are 26% of the harmonic ones. The strongest bonds set that figure, which says little of a loosely held atom. Over all the modes, most of which carry little heat, the phonons' widths are on average 64.6% of their frequencies, and would be 39.3% without four-phonon scattering. Four-phonon collisions make 60% of the scattering of those that carry the heat.", "Half of the heat is carried by phonons below 392 cm⁻¹, and nine tenths below 470, in a spectrum that reaches 612 and whose widest gap runs from 255 to 354. Half is carried by free paths of over 0.12 nm, in modes that hold 6.3% of the heat capacity. Half is carried by phonons that are faster than 1.6 km/s, and half by those that live longer than 0.09 ps. These medians follow whichever modes still carry the heat, so more scattering can raise them.", "By frequency, in steps of 100 cm⁻¹ from zero, the shares of the heat are 14, 11, 20, 10, 40 and 6%, with 1% above 600. By branch, counted from the lowest at each wavevector, the first 6 carry 3, 7, 3, 1, 1 and 1%, and the other 24 together 85%.", "These are the 8 modes with the largest shares of the heat on this mesh of 1,215 wavevectors, each with its number of equivalent wavevectors, its frequency, speed and lifetime, and their joint share: branch 2 at q = (0, 1/9, 1/5), ×6, 28 cm⁻¹, 3.0 km/s, 0.14 ps, 0.7%; branch 2 at q = (1/9, 0, 0), ×6, 23 cm⁻¹, 2.9 km/s, 0.11 ps, 0.7%; branch 3 at q = (1/9, 0, 0), ×6, 43 cm⁻¹, 5.5 km/s, 0.02 ps, 0.6%; branch 1 at q = (0, 1/9, 1/5), ×6, 25 cm⁻¹, 2.9 km/s, 0.09 ps, 0.4%; branch 1 at q = (0, 0, 1/5), ×2, 15 cm⁻¹, 2.8 km/s, 0.25 ps, 0.4%; branch 2 at q = (0, 0, 1/5), ×2, 15 cm⁻¹, 2.8 km/s, 0.25 ps, 0.4%; branch 18 at q = (2/9, 1/3, 1), ×6, 240 cm⁻¹, 2.1 km/s, 0.19 ps, 0.4%; branch 18 at q = (5/9, −1/3, 1), ×6, 239 cm⁻¹, 2.3 km/s, 0.17 ps, 0.3%. The modes nearest Γ also stand for the longer waves that the mesh misses, so their shares, and those of the lowest frequencies, depend on the mesh. The four-phonon rates are sampled at random, so the lifetime and share of a mode that is scattered mostly that way can be far off.", "It would be 43% higher without four-phonon scattering, the same with one isotope of each element, and the same by relaxation times, which treat every collision as resisting the flow. Tunnelling between modes gives 86% of it, or 0.28 W/(m K), which is left out of the shares of the heat above. In grains of 100 nm, whose walls scatter every phonon, it is 0.33 W/(m K), or 100% as much. That includes 0.28 W/(m K) of tunnelling, which was calculated again with the walls' scattering added to the modes' widths. Of the heat in those grains, tunnelling aside, half is carried below 392 cm⁻¹ and nine tenths below 470, and the lowest three branches carry 13%. With tunnelling, the conductivity within such a grain is 0.35 W/(m K) along a, 0.35 along b and 0.28 along c. Tunnelling isn't calculated again for the mean values without four-phonon scattering and with one isotope of each element, but is held at 0.28 W/(m K).", "By the fitted force constants, the lowest optical mode at Γ is 68 cm⁻¹, with 89% of its kinetic energy on O and 11% on Sr; and the lowest mode of the waves that double the cell, at q = (1/2, 0, 1/2), is 62 cm⁻¹, with 92% of its kinetic energy on O. A mode can be low because its atoms are heavy, so these shares needn't show which atom is held most loosely.", "At 600 K its phonons are strongly damped. Heat then also shifts their frequencies, which is left out, and can change the value by a third or more.", "A separate calculation of its harmonic spectrum, by frozen waves, found no imaginary mode at its own wavevectors.", "The remaining notes are on the crystal's structure and ground state.", "The crystal's relaxation began in space group R3 with 10 atoms in the primitive cell, and ended within 0.03 Å of the higher symmetry of space group R-3.", "In r²SCAN, a gap as narrow as this crystal's is often half the real one, or less."]}, "run_times": {"this_property": ["Drawing of randomly displaced supercells: 2 s on 4 vCPUs (AMD EPYC).", "r²SCAN single point, 146 runs: from 7 s (30 atoms, 50 k-points) to 97 s (50 atoms, 98 k-points) on 16 vCPUs, summing to 74 min.", "r²SCAN DFPT permittivity and Born charges with their ground state (10 atoms, 7×7×7 k-mesh, further k-points of its own for the field's response): 1.9 min on 16 vCPUs (Intel Xeon).", "phono3py and FourPhonon, phonon Boltzmann transport with three-phonon scattering and randomly sampled four-phonon processes, after a fit of force constants to given forces (10 atoms, 1,215 three-phonon q-points): 3.8 min on 16 vCPUs (AMD EPYC).", "Together these used 21 vCPU-hours."]}}